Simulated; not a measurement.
{"material": "Pm-3m MgAg(100) on I4/mmm TiAl₃(112)", "family": "joints between two conductors", "design": {"substrate": "TiAl3", "film": "MgAg", "fit": 1}, "method": "One abrupt interface between two stoichiometric slabs in vacuum, at 0 K, with the film strained to the substrate. Indices are on the axes of each space group's standard setting. Each crystal was relaxed beforehand in r²SCAN+rVV10 in VASP. The learned potential PET-MAD ranked its faces and endings, and with D3 chose the arrangement, and but for magnetic metals and some other magnets set the film's thinning and inner displacements and each slab's far face, which DFT holds as they are. r²SCAN+rVV10 in our DFT code (PAW, 480 eV, dipole correction) relaxed up to 6 Å on each side of the interface, and the same atoms of each slab alone, for up to three pairs of endings. The values are those of the pair with the highest work of separation less the cost of its two cuts, which is the potential's less what the bare slabs gain in DFT.", "check_against_measurements": {"summary": "The works were compared with published values for 30 pairs. The 6 pairs of solid elements, whose values rest on estimated surface energies, were 0.27 J/m² off (root mean square), but the 24 of a metal on a carbide, nitride or boride, mostly measured as liquid drops and then raised by 28% (the median by which the solid metals' calculated surface energies exceed their liquids' measured surface tensions), were 1.3 J/m² too high on average, and their differences hardly beat predicting none (1.15 against 1.26 J/m²). The work functions of 41 faces, nearly all of elements, were 0.31 eV off, and 0.11 eV too low on average. Works between other compounds, and the distance, are unchecked. About a fifth of the library was added after this comparison: most of its magnets, ordered alloys and semimetals, every crystal of over 24 atoms, and those with Pr, Nd or a noble gas.", "properties": {"work of separation": {"bar": "missed, with an error in a change of 1.18 J/m², against a bar of 0.45 and 1.44 for predicting no change", "least_change_taken_as_resolved": "1.45 J/m²"}, "contact potential": {"bar": "missed, with an error in a change of 0.41 eV, against a bar of 0.30 and 0.82 for predicting no change", "least_change_taken_as_resolved": "0.45 eV"}}}, "warnings": ["Nothing tests how far the two crystals would react in time, or whether this interface could be grown. Other faces, endings or oxygen contents can give very different values."], "substrate": {"formula": "TiAl3", "space_group": "I4/mmm", "lattice_lengths_A": [3.816, 3.816, 8.548], "face": "(112)", "cells_in_the_ending": 1, "outer_planes_before_relaxing": "TiAl₃, TiAl₃ at 2.3 Å", "on_the_relaxed_bare_face": "each element's outermost atom lies at a depth of 0.0 Å for Al and 0.2 Å for Ti", "bare_work_function_eV": 4.24}, "film": {"formula": "MgAg", "space_group": "Pm-3m", "lattice_lengths_A": [3.286, 3.286, 3.286], "face": "(100)", "cells_in_the_ending": 1, "outer_planes_before_relaxing": "Ag, Mg at 1.6 Å", "on_the_relaxed_bare_face": "each element's outermost atom lies at a depth of 0.0 Å for Ag and 1.5 Å for Mg", "note": "The lattice lengths are the unstrained crystal's, and the bare levels the strained film's.", "bare_work_function_eV": 4.21}, "fit": "5 cells of MgAg(100) on 2 of TiAl₃(112), with [02-1] along [1-31], in 54.5 Å² and 88 atoms; the film is strained by +3.9% and −2.7% in the plane and −0.5% along its normal", "values": {"work_of_separation_J_per_m2": 2.33, "shortest_distance_across_A": 2.58, "contact_potential_eV": -0.02}, "standard_errors": {}, "definitions": {"work_of_separation_J_per_m2": "The energy to part the interface into two relaxed slabs, with the film still strained.", "shortest_distance_across_A": "The shortest distance between an atom of the substrate and one of the film.", "contact_potential_eV": "The film's work function less the substrate's, on the bare faces that join."}, "search": ["the learned potential PET-MAD, with D3's dispersion, relaxed 32 placings of 2 pairs of endings, and has a work of separation of 2.46 J/m² for this one", "TiAl₃ ends, before relaxing and in one cell of its face, in TiAl₃, TiAl₃ at 2.3 Å", "MgAg ends, before relaxing and in one cell of its face, in Ag, Mg at 1.6 Å"], "other_endings": ["in the same DFT with MgAg ending in Mg, Ag at 1.6 Å, which ranks 0.53 J/m² behind: contact potential −0.77 eV and work of separation 1.78 J/m², with a bare work function of 3.47 eV for MgAg and Mg–Al nearest across (its joined cell's furthest atom, of Mg, moved 0.17 Å)"], "bonding": "shortest distance across 2.58 Å (Ag–Al, the film's atom first); contacts within 1.17 times their covalent radii and 0.7 Å of both atoms' shortest: Ag–Al 22.0 per nm² at 2.58–3.00 Å, Ag–Ti 5.5 per nm² at 2.69–3.17 Å", "structure": {"cell_A": [[5.054, 5.396, 0.0], [-5.054, 5.396, 0.0], [0.0, 0.0, 38.4]], "symbols": "Ti Al Al Al Ti Al Al Al Ti Al Al Al Ti Al Al Al Ti Al Al Al Ti Al Al Al Ti Al Al Al Ti Al Al Al Ti Al Al Al Ti Al Al Al Ti Al Al Al Ti Al Al Al Mg Ag Mg Ag Mg Ag Mg Ag Mg Ag Mg Ag Mg Ag Mg Ag Mg Ag Mg Ag Mg Ag Mg Ag Mg Ag Mg Ag Mg Ag Mg Ag Mg Ag Mg Ag Mg Ag Mg Ag", "substrate_atoms": 48, "positions_from_the_learned_potential_A": [[-2.14, 8.1, 6.92], [-2.33, 5.4, 6.82], [0.32, 1.39, 6.87], [0.32, 4.01, 6.87], [-0.73, 5.4, 9.11], [-0.69, 8.09, 9.18], [1.81, 4.05, 9.14], [-3.25, 6.74, 9.14], [0.73, 2.7, 11.42], [-4.32, 5.4, 11.42], [-1.79, 6.75, 11.42], [3.26, 4.05, 11.42], [-2.88, 5.4, 13.71], [2.17, 2.7, 13.71], [-0.35, 9.44, 13.71], [-0.35, 6.75, 13.71], [-1.42, 8.1, 15.99], [-1.42, 5.39, 15.97], [1.11, 1.34, 15.97], [1.1, 4.05, 15.97], [-0.03, 0.05, 18.22], [0.15, 2.69, 18.2], [2.58, 4.03, 18.2], [-2.41, 6.69, 18.24], [-2.14, 2.7, 6.92], [2.72, 5.4, 6.82], [0.32, 6.78, 6.87], [0.32, 9.41, 6.87], [4.33, 5.4, 9.11], [-0.69, 2.7, 9.18], [-3.24, 4.05, 9.14], [1.81, 6.74, 9.14], [0.73, 8.09, 11.42], [0.73, 5.4, 11.42], [3.26, 6.75, 11.42], [-1.79, 4.05, 11.42], [2.17, 5.4, 13.71], [2.17, 8.09, 13.71], [-0.35, 4.05, 13.71], [-0.35, 1.35, 13.71], [-1.43, 2.69, 15.99], [3.63, 5.4, 15.94], [1.09, 6.75, 15.98], [1.09, 9.44, 15.99], [0.04, 5.34, 18.24], [0.08, 8.09, 18.29], [-2.53, 4.12, 18.26], [2.55, 6.77, 18.22], [-0.41, 1.07, 31.58], [0.6, 9.7, 30.04], [-0.41, 1.07, 28.39], [0.6, 9.7, 26.8], [-0.41, 1.07, 25.16], [0.65, 9.68, 23.55], [-0.35, 0.99, 21.92], [0.66, 9.51, 20.49], [-2.43, 5.38, 31.58], [-1.42, 3.23, 30.04], [-2.43, 5.38, 28.39], [-1.42, 3.23, 26.8], [-2.43, 5.39, 25.16], [-1.39, 3.23, 23.53], [-2.44, 5.38, 21.87], [-1.37, 3.06, 20.37], [-1.42, 8.62, 31.58], [-0.41, 6.46, 30.04], [-1.42, 8.62, 28.39], [-0.41, 6.46, 26.8], [-1.42, 8.62, 25.16], [-0.46, 6.48, 23.56], [-1.46, 8.7, 22.04], [-0.51, 6.67, 20.53], [1.61, 7.54, 31.58], [2.62, 5.39, 30.04], [1.61, 7.54, 28.39], [2.62, 5.39, 26.8], [1.61, 7.54, 25.16], [2.62, 5.38, 23.57], [1.66, 7.46, 22.01], [2.68, 5.38, 20.41], [0.6, 4.31, 31.58], [1.61, 2.15, 30.04], [0.6, 4.3, 28.39], [1.61, 2.15, 26.8], [0.6, 4.31, 25.16], [1.57, 2.17, 23.51], [0.54, 4.41, 21.9], [1.55, 2.33, 20.39]], "relaxed_positions_A": [[-2.14, 8.1, 6.92], [-2.33, 5.4, 6.82], [0.32, 1.39, 6.87], [0.32, 4.01, 6.87], [-0.73, 5.4, 9.11], [-0.69, 8.09, 9.18], [1.81, 4.05, 9.14], [-3.25, 6.74, 9.14], [0.73, 2.7, 11.42], [-4.32, 5.4, 11.42], [-1.79, 6.75, 11.42], [3.26, 4.05, 11.42], [-2.88, 5.4, 13.71], [2.17, 2.7, 13.71], [-0.35, 9.44, 13.71], [-0.35, 6.75, 13.71], [-1.42, 8.1, 16.0], [-1.42, 5.39, 15.97], [1.11, 1.34, 15.98], [1.1, 4.06, 15.97], [-0.03, 0.04, 18.22], [0.16, 2.7, 18.22], [2.58, 4.03, 18.19], [-2.39, 6.7, 18.25], [-2.14, 2.7, 6.92], [2.72, 5.4, 6.82], [0.32, 6.78, 6.87], [0.32, 9.41, 6.87], [4.33, 5.4, 9.11], [-0.69, 2.7, 9.18], [-3.24, 4.05, 9.14], [1.81, 6.74, 9.14], [0.73, 8.09, 11.42], [0.73, 5.4, 11.42], [3.26, 6.75, 11.42], [-1.79, 4.05, 11.42], [2.17, 5.4, 13.71], [2.17, 8.09, 13.71], [-0.35, 4.05, 13.71], [-0.35, 1.35, 13.71], [-1.43, 2.7, 16.01], [3.63, 5.4, 15.95], [1.08, 6.74, 15.99], [1.08, 9.45, 15.99], [0.03, 5.35, 18.24], [0.08, 8.08, 18.29], [-2.53, 4.12, 18.27], [2.57, 6.76, 18.21], [-0.41, 1.07, 31.62], [0.61, 9.7, 30.08], [-0.41, 1.07, 28.43], [0.61, 9.7, 26.84], [-0.41, 1.07, 25.2], [0.65, 9.67, 23.55], [-0.36, 0.98, 21.95], [0.67, 9.5, 20.5], [-2.43, 5.38, 31.62], [-1.42, 3.23, 30.08], [-2.43, 5.38, 28.43], [-1.42, 3.23, 26.84], [-2.43, 5.39, 25.2], [-1.38, 3.23, 23.54], [-2.43, 5.38, 21.9], [-1.35, 3.08, 20.39], [-1.42, 8.62, 31.62], [-0.4, 6.46, 30.08], [-1.42, 8.62, 28.43], [-0.41, 6.46, 26.84], [-1.42, 8.62, 25.2], [-0.46, 6.48, 23.57], [-1.47, 8.71, 22.05], [-0.51, 6.67, 20.52], [1.62, 7.54, 31.62], [2.63, 5.39, 30.08], [1.62, 7.54, 28.43], [2.63, 5.39, 26.84], [1.62, 7.54, 25.2], [2.63, 5.39, 23.6], [1.67, 7.45, 22.05], [2.7, 5.38, 20.38], [0.61, 4.31, 31.62], [1.62, 2.15, 30.08], [0.61, 4.3, 28.43], [1.62, 2.15, 26.84], [0.61, 4.31, 25.2], [1.59, 2.16, 23.52], [0.58, 4.42, 21.92], [1.54, 2.3, 20.4]], "largest_force_eV_per_A": 0.023}, "run_times": ["structure search with the learned potential PET-MAD and D3 (88 atoms): 109 s on 16 vCPUs (AMD EPYC).", "r²SCAN+rVV10 relaxation of a slab in our DFT code, 5 runs (40 to 88 atoms): 23 to 55 s each on 16 vCPUs (AMD EPYC, Intel Xeon).", "r²SCAN+rVV10 single point of a slab in our DFT code, 5 runs (40 to 88 atoms): 19 to 109 s each on 16 vCPUs (AMD EPYC)."]}